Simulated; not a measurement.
{"film": "amorphous In–Ga–Zn oxide (In:Ga:Zn = 2:1:2)", "defect": "one added H", "method": "Plane-wave PAW DFT in VASP 6.6.1, with the potentials In_d, Ga_d_GW, Zn, O and H, at 450 eV, in a periodic amorphous cell of about 72 metal atoms, made self-consistent at the one k-point (¼, ¼, ¼). Each run begins with a rough one in PBEsol, which in a charged cell gives a BRMIX warning, as it starts from neutral atoms. Every run is a single point at a structure that r²SCAN relaxed in our DFT code, in a cell that a learned potential had quenched. A defect's structure is a minimum from a search about one site. It needn't be the lowest there, nor its charge the stable one. The cell has one defect for about 100 O, and a uniform background cancels any charge. Its O are matched to the perfect film's by the least movement, which also names any vacant site, and a distance from the defect is from the nearest of that site and its H. The O K edge is the absorption of X-rays by one O's 1s electron, in the dipole approximation, as the mean of three polarisations. The cell is made self-consistent, without spin, with a whole 1s electron or half of one taken from that O and from the cell, in the meta-GGA r²SCAN or LAK. With that density held, the empty levels are found at four special k-points. A line's energy is its level, plus the cost in total energy of the whole hole in the same functional, plus one constant for each method, which puts crystalline ZnO's highest peak at 537.6 eV, the median of seven published spectra, which span 1.1 eV. Lines are Gaussians, 1 eV wide at half height, and there are no vibrations or excitations of a second electron. Everything is for 528 to 548 eV. The edge is where the cross-section first reaches 0.25 Mb, the mean energy is weighted by it, and a peak is a maximum that stands out by 3% of the highest. An initial-state shift is the depth of r²SCAN's 1s level with no hole, less the mean in the perfect cell. For that, the levels of the half of the atoms that lie furthest from the defect are aligned with the perfect cell's. The O is the hydroxyl's, or at a vacancy the one within 4 Å whose level the vacancy changes most, up or down. It's compared with the O at the same site of the perfect film. A film's spectrum would be the mean over all its O. The initial-state shifts aren't corrected for the charged defect's periodic images or background. In, Ga and Zn count as bonded to O within 2.65, 2.35 and 2.5 Å, and to H within 2.45, 2.2 and 2.25, and H to O within 1.3.", "film's_making": "The film is modelled by 7 cubic, periodic and stoichiometric cells of 161 atoms, with no surface and no hydrogen of their own. A learned potential cooled each from a melt, at 10 K/ps from 1,900 to 700 K, at no pressure. 1 more of this film's cells was dropped for beginning to crystallise. r²SCAN relaxed the cells to zero pressure, though a cube keeps a shear stress of about 1 GPa, and aged them: it put a vacancy (neutral, and +2) or a proton at each O, or a hydride beside each metal atom, relaxed, undid that and relaxed again, and kept any form that was over 0.04 eV lower with no O–O or metal–metal bond. A wider search can still find lower ones. A sputtered or ALD film isn't made so, and its structure may differ.", "known_errors": "At three sites in r²SCAN with a whole hole, a 3×3×3 mesh in place of the four k-points changed the cross-section by 1% on average, and moved the edge and peaks by at most 0.1 eV, though a faint peak can come or go. No larger cell was tried, and no second code has repeated a spectrum.", "lab_check": "Six measured peaks of crystalline β-Ga₂O₃, In₂O₃ and Mg(OH)₂ were compared with our nearest ones. On the scale that we had fixed beforehand, from the highest peaks of ZnO and MgO, r²SCAN's with a whole hole were 1.0 eV off on average, or 30% of the peaks' spacing, which misses our bar of 15%. That matched different peaks of MgO, so after seeing the spectra we set the scale here on ZnO alone. On it the miss is 0.5 eV (15%) with a whole hole in either functional, which is no fresh test. Half a hole does as well on the oxides, but gives no separate first peak in the hydroxide. The heights weren't checked, and we found no measured spectrum of a film like these or of a defect.", "series": "O K edges: added H atoms in amorphous In–Ga–Zn oxide (In:Ga:Zn = 2:1:2)", "cell": {"name": "cell 6, site 117", "atoms_with_no_defect": "In28 Ga14 Zn28 O91", "side_Å": 12.82, "film's_density_g/cm³": 6.03}, "charge": "+1", "hydrogen_is": "a hydroxyl", "atoms_within_4_Å_of_the_defect_or_described_below,_by_their_numbers_in_this_cell,_xyz_in_Å": "H 161: 0.00 0.00 0.00; O 117: 0.16 0.70 -0.70; O 147: -0.31 -1.09 1.14; Zn 66: 1.93 1.36 0.14; Zn 52: -1.42 -1.88 -0.39; In 16: -0.93 2.35 0.26; In 7: 0.48 -0.24 -2.58; O 113: 2.53 -0.49 0.63; Ga 36: 1.39 -1.82 1.40; O 97: -2.27 0.96 1.09; Ga 41: -1.57 -0.32 2.25; O 111: 0.79 2.29 1.44; O 125: -0.39 -2.15 -2.01; O 76: 2.33 -1.22 -2.03; O 145: -3.24 -1.10 -0.85; O 85: 1.34 -3.38 0.43; O 103: -1.54 -0.23 -3.46; Ga 30: -3.78 0.40 0.16; O 81: 1.32 1.70 -3.15; O 149: -0.72 3.63 -1.28; Ga 34: 3.54 -1.71 -0.71", "O": "atom 117", "is": "a hydroxyl's O", "neighbours_(and_how_many_O_each_metal_has)": "Zn at 2.07 Å (4 O), In at 2.13 Å (6 O), In at 2.19 Å (5 O); H at 0.998 Å", "from_the_defect_Å": 1.0, "in_the_perfect_film": "Zn at 1.97 Å (4 O), In at 2.04 Å (6 O), In at 2.09 Å (5 O)", "moved_from_there_Å": 0.15, "initial-state_shift_in_r²SCAN_eV": 0.97, "of_which_the_change_from_the_perfect_film_eV": 1.71, "absorption_in_the_perfect_film": {"cross-section_in_Mb_at_every_0.5_eV_from_528_eV": {"r²SCAN, whole hole": "0.00 0.00 0.00 0.00 0.01 0.03 0.08 0.18 0.37 0.67 0.92 0.96 0.88 0.82 0.85 0.84 0.70 0.55 0.56 0.61 0.65 0.73 0.79 0.68 0.52 0.45 0.44 0.41 0.38 0.40 0.44 0.42 0.37 0.32 0.29 0.29 0.29 0.28 0.28 0.29 0.32", "r²SCAN, half a hole": "0.00 0.00 0.00 0.01 0.03 0.06 0.13 0.22 0.39 0.60 0.77 0.88 0.91 0.91 0.97 0.99 0.84 0.73 0.72 0.70 0.73 0.92 1.00 0.84 0.68 0.63 0.58 0.53 0.51 0.53 0.53 0.50 0.45 0.37 0.35 0.34 0.32 0.31 0.31 0.34 0.37", "LAK, whole hole": "0.00 0.00 0.00 0.00 0.01 0.04 0.09 0.20 0.40 0.68 0.89 0.91 0.85 0.84 0.86 0.81 0.65 0.52 0.54 0.60 0.64 0.71 0.73 0.63 0.50 0.45 0.44 0.40 0.38 0.40 0.44 0.41 0.36 0.32 0.29 0.29 0.29 0.27 0.28 0.29 0.32"}, "peaks_in_eV_(and_Mb)": {"r²SCAN, whole hole": "533.3 (0.97), 535.2 (0.86), 538.9 (0.79), 543.1 (0.44)", "r²SCAN, half a hole": "535.3 (1.00), 538.9 (1.01)", "LAK, whole hole": "533.2 (0.92), 538.8 (0.74), 543.0 (0.44)"}, "edge_eV": {"r²SCAN, whole hole": 531.72, "r²SCAN, half a hole": 531.6, "LAK, whole hole": 531.65}, "mean_energy_eV": {"r²SCAN, whole hole": 538.24, "r²SCAN, half a hole": 538.46, "LAK, whole hole": 538.22}}, "absorption_with_the_defect": {"cross-section_in_Mb_at_every_0.5_eV_from_528_eV": {"r²SCAN, whole hole": "0.00 0.00 0.00 0.00 0.00 0.00 0.00 0.00 0.00 0.01 0.04 0.12 0.29 0.59 0.87 0.89 0.77 0.74 0.81 0.96 1.10 1.34 1.66 1.42 0.99 0.83 0.80 0.70 0.54 0.46 0.43 0.39 0.33 0.30 0.32 0.34 0.35 0.35 0.35 0.33 0.30", "r²SCAN, half a hole": "0.00 0.00 0.00 0.00 0.00 0.00 0.00 0.00 0.01 0.03 0.07 0.15 0.29 0.50 0.69 0.76 0.72 0.68 0.74 0.85 0.82 0.74 0.94 1.32 1.49 1.47 1.39 1.18 1.00 0.86 0.73 0.57 0.45 0.41 0.42 0.44 0.45 0.45 0.44 0.40 0.37", "LAK, whole hole": "0.00 0.00 0.00 0.00 0.00 0.00 0.00 0.00 0.00 0.01 0.04 0.11 0.27 0.53 0.82 0.88 0.78 0.77 0.85 0.98 1.08 1.29 1.61 1.41 0.97 0.78 0.76 0.70 0.55 0.45 0.43 0.40 0.35 0.31 0.32 0.34 0.35 0.35 0.35 0.33 0.30"}, "peaks_in_eV_(and_Mb)": {"r²SCAN, whole hole": "535.3 (0.91), 539.0 (1.67), 546.6 (0.35)", "r²SCAN, half a hole": "535.5 (0.76), 537.7 (0.86), 540.1 (1.50)", "LAK, whole hole": "535.3 (0.89), 539.1 (1.62)"}, "edge_eV": {"r²SCAN, whole hole": 533.9, "r²SCAN, half a hole": 533.9, "LAK, whole hole": 533.96}, "mean_energy_eV": {"r²SCAN, whole hole": 539.61, "r²SCAN, half a hole": 540.3, "LAK, whole hole": 539.64}}, "change_from_the_perfect_film_eV": {"edge": {"r²SCAN, whole hole": 2.18, "r²SCAN, half a hole": 2.3, "LAK, whole hole": 2.31}, "mean energy": {"r²SCAN, whole hole": 1.37, "r²SCAN, half a hole": 1.84, "LAK, whole hole": 1.43}}, "run_times": ["r²SCAN ground state, with core levels and field gradients, in VASP, 2 runs (161 to 162 atoms): 448 to 481 s each on 16 vCPUs (AMD EPYC, Intel Xeon).", "r²SCAN single point with a core hole, and its absorption at that density, in VASP, 2 runs (161 to 162 atoms): 1,379 to 1,731 s each on 16 vCPUs (AMD EPYC).", "r²SCAN single point with half a core hole, and its absorption at that density, in VASP, 2 runs (161 to 162 atoms): 1,711 to 2,804 s each on 16 vCPUs (AMD EPYC).", "LAK single point with a core hole, and its absorption at that density, in VASP, 2 runs (161 to 162 atoms): 1,488 to 2,526 s each on 16 vCPUs (AMD EPYC, Intel Xeon).", "LAK ground state, with core levels and field gradients, in VASP, 2 runs (161 to 162 atoms): 494 to 859 s each on 16 vCPUs (AMD EPYC, Intel Xeon)."]}